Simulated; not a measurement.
{"property": "binding of a point defect to a dislocation", "host": "GaAs", "host_structure": "zinc-blende", "dislocation": "perfect 60° dislocation", "burgers_vector": "1/2⟨110⟩, 4.01 Å long", "line": "⟨110⟩", "glide_plane": "{111}", "core": "As core", "form": "glide set, with a 5/7 ring and a single period (rings as seen along the line)", "defect": "Se in place of As", "series": ["Substitutes for As, and its vacancy, at the perfect 60° dislocation (As core) in GaAs, by defect", "Se in place of As at the dislocations of GaAs, by dislocation"], "definition": "The defect's energy in the perfect crystal less that at its best place found at the core, each over the same cell without it, so that a positive value means attraction. The defect is defined by the atoms added and removed, and may take any shape. The main value has the Fermi level at the middle of each method's own gap, and on each side the charge that HSE06 makes stable there, among those found. The cores' own bands keep their filling.", "cell": "A periodic cell of 576 atoms, 16.0 Å long along the line, has two straight dislocations of opposite sign. Each lies 20 Å from the nearest other, and the cell was strained to cancel its mean stress, except along the line. They were begun undissociated, and the cell is too small for widely split partials. The two cores are chemically unlike, and can carry opposite charges, which shifts each one's electrostatic potential. One dislocation takes the defect.", "method": "Plane-wave PAW DFT in our DFT code, at 0 K, with no vibrations or spin–orbit coupling. Every run has a cutoff of 330 eV (the middle of its fade, and below the program's default for many elements), with our DFT code's larger frozen core for As, and Gaussian smearing of 0.01 eV. r²SCAN relaxed the structures, at its own lattice. The values in HSE06 and a dielectric-dependent r²SCAN hybrid (8.6% exact exchange, which is 1/ε∞ in r²SCAN) are single points on those. Each supercell's energy follows our DFT code's search for lower electronic states, magnetic ones included. The reference is a perfect supercell of 576 atoms with the same length along the line. Forces are under 0.02 eV/Å, at the k-point (¼, ¼, ¼). Charged cells have Kumagai and Oba's correction, with r²SCAN's static permittivity (a mean of 13.7), and the two cells are aligned by the potential at the atoms farthest from the cores. A charge counts only where our own test finds its carriers bound to the defect, and not spread through the cell or along a core. A carrier that only a hybrid's own relaxation would trap is missed.", "search": "At the core the learned potential PET-MAD made 57 relaxations, from unlike sites and from random leaps. At each charge of the main search another learned potential relaxed 37 starts. DFT relaxed 19 structures: the lowest of those and some sites picked for their strain or bonding, and at other charges its own lowest and some with a bond opened. The perfect crystal was searched likewise, with 3 in DFT.", "known_errors": "This kind of calculation missed its small check against measurements. In Si, r²SCAN binds neutral O 44% and neutral B 90% more strongly than measured, and neutral Au 53% more weakly, though measurements average over sites. A weaker check of sites, mostly against images of nitride alloys, passed with 9 of 10: in eight cases in GaN, AlN and diamond (four from one experiment) r²SCAN puts the solute on the observed side of the core, as its size alone would, and in GaN it picks the dislocation that gathers more Al, but not the one that gathers more Mg. Binding energies in other hosts, and the charge levels, are unchecked. In 15 repeats, a cell with 1.8 times the atoms changed r²SCAN's binding by 0.025 eV (3%) on average, and by up to 0.08 eV (20%) for a charged dopant in GaAs. In 5, a longer line changed it by 0.016 eV (1%) on average. In 29 random cases, two searches from different seeds, one twice as wide and neither with exchanges of atoms, gave main values within 0.05 eV in 25. For a vacancy and an interstitial in SiC they differed by 0.6 and 0.7 eV (19 and 66%). In 6 cases the energy at some charge differed by over 0.1 eV, so the other charges and the levels are less sure. On 67 bindings in 14 semiconductors, r²SCAN in VASP differed by 0.024 eV (2%) on average, and at most by 0.18 eV (43%), for Cu in InP. That leaves out five in which VASP ended in another spin state, and those in which it gave no value. In 58 tests of r²SCAN, PBEsol and RPBE on small cells, these settings gave forces within 0.5% of those at 600 eV with the default cores.", "doubts": ["A charged defect's binding here includes the electrostatic potential of a charged line, which depends on the distance to the other core, and in a real crystal on its screening."], "charge": {"at_the_core": 1, "in_the_perfect_crystal": 1}, "binding_energy_eV": {"r²SCAN": 0.4, "HSE06": 0.41, "dielectric-dependent r²SCAN hybrid": 0.41}, "agreement": "All find attraction. They span 0.01 eV, or 2% of their mean size.", "by_charge": {"+1": {"r²SCAN at the core": "3 Ga at 2.45–2.49 Å, 0.0 μB", "r²SCAN in the perfect crystal": "4 Ga at 2.56–2.57 Å, 0.0 μB", "binding_eV": {"r²SCAN": 0.4, "HSE06": 0.41}}, "0": {"r²SCAN at the core": "3 Ga + 1 As at 2.46–3.03 Å, 1.0 μB, and metastable, as freeing carriers to a band gains 0.35 eV", "r²SCAN in the perfect crystal": "leaves electrons in a band"}, "−1": {"r²SCAN at the core": "3 Ga at 2.40–2.45 Å, 0.0 μB", "r²SCAN in the perfect crystal": "leaves electrons in a band"}, "−3": {"r²SCAN at the core": "leaves electrons in a band", "r²SCAN in the perfect crystal": "not calculated"}}, "charge_levels": {"about": "Transitions between the charges that count, in eV above the perfect crystal's valence edge, so with no shallow, hydrogen-like ones. HSE06 has only the charges that r²SCAN makes stable, or nearly so, in or near its gap, at the core or in the crystal. The core's are given only within the window in which the clean core stays neutral, as judged by the clean array's bands and by opening or forming a bond to trap two carriers, with like trials of one. Here it's narrowed by a deeper trap, which separate runs found by relaxing a guest's charged form without the guest.", "r²SCAN": {"crystal's_gap": 0.96, "in_the_perfect_crystal": "none found", "window": [0.16, 0.72], "at_the_core": "none found", "binding_eV_with_the_Fermi_level_at_the_window's_ends": [0.4, 0.4]}, "HSE06": {"crystal's_gap": 1.36, "in_the_perfect_crystal": "none found", "window": [0.39, 1.08], "at_the_core": {"+1/−1": 1.05}, "binding_eV_with_the_Fermi_level_at_the_window's_ends": [0.41, 0.47]}}, "by_place": {"about": "r²SCAN's binding at each unlike place that it relaxed, with the charge +1 there and in the perfect crystal. It leaves out 1 where the defect didn't hold that charge or the other dislocation changed, which may be lower.", "columns": ["x from the core's middle (Å)", "y", "the clean site's volume (% over the crystal's)", "nearest atoms", "binding (eV)"], "rows": [[3.9, -0.4, -1.5, "3 Ga at 2.45–2.49 Å", 0.4], [-4.9, -0.3, -0.2, "3 Ga at 2.46–2.48 Å", 0.4], [0.6, -0.4, 8.7, "2 Ga + 1 As at 2.47–2.48 Å", 0.35], [-1.1, -3.7, -7.4, "4 Ga at 2.46–2.59 Å", 0.35], [-1.9, 3.0, 9.4, "3 Ga at 2.52–2.55 Å", 0.07], [10.1, 9.8, 0.2, "4 Ga at 2.56–2.58 Å", -0.04, "between the dislocations"], [-1.5, -0.4, -3.2, "3 Ga + 1 As at 2.50–2.59 Å", -0.06], [-2.8, -0.3, -3.2, "3 Ga + 1 As at 2.48–2.70 Å", -0.8]]}, "structures_in_r²SCAN": {"about": "Of the main states. Atoms are given in Å from the guest, with z along the line, and at the core y normal to {111}. The crystal's nearest neighbours are 2.45 Å apart. A Löwdin charge depends on its basis, and suits only a comparison of the two places.", "clean_core": {"period_ang": 4.01, "in_8.02_ang_of_line": {"rings_of_3_4_5_or_7_atoms": {"5": 2, "7": 6}, "atoms_without_their_four_usual_neighbours": {"As bonded to 1 As and 2 Ga": 2, "As bonded to 1 As and 3 Ga": 2}}, "shortest_and_longest_bonds_ang": {"Ga–As": [2.38, 2.63], "As–As": [2.46, 2.46]}, "least_and_greatest_bond_angle_deg": [83, 137]}, "at_the_core": {"ang_from_the_core's_middle": 3.9, "side": "level with its middle", "clean_site's_Voronoi_volume_percent_over_the_crystal's": -1.5, "clean_site's_neighbours": {"Ga": 4}, "electron's_potential_energy_at_the_clean_site_over_the_far_atoms'_eV": 0.16, "nearest_atoms": "3 Ga at 2.45–2.49 Å", "ang_off_its_site": 0.14, "host_atoms_that_moved_over_0.3_bonds": 1, "Lowdin_charge_e": -0.07, "moment_added_to_the_cell_muB": 0.0, "charge_correction_eV": 0.05, "atoms": ["Se 0.00 0.00 0.00", "Ga 2.23 1.02 0.10", "Ga -1.32 0.88 1.87", "Ga 0.50 -2.37 0.56", "As -3.36 0.06 -1.23", "Ga -2.01 0.98 -2.96", "As -1.74 -3.18 0.82", "As 1.61 -3.09 -1.49", "As 1.72 3.45 -0.16", "Ga -2.84 -2.33 -1.17", "As 3.38 0.20 -1.89", "As -0.04 0.12 3.96", "As 3.42 0.21 2.15", "As -0.06 0.12 -4.11", "As -1.82 3.34 1.65", "Ga 0.43 -2.26 -3.52", "As -3.35 0.01 2.78", "As 1.65 -3.13 2.57"]}, "in_the_perfect_crystal": {"nearest_atoms": "4 Ga at 2.56–2.57 Å", "ang_off_its_site": 0.0, "host_atoms_that_moved_over_0.3_bonds": 0, "Lowdin_charge_e": 0.0, "moment_added_to_the_cell_muB": 0.0, "charge_correction_eV": 0.06, "atoms": ["Se 0.00 0.00 0.00", "Ga 2.42 0.86 0.00", "Ga -1.21 0.85 2.09", "Ga -1.21 0.86 -2.09", "Ga 0.00 -2.57 0.00", "As -1.15 3.29 2.00", "As -3.49 -0.01 -2.00", "As -3.49 -0.01 2.00", "As -1.15 3.29 -2.00", "As 3.47 -0.01 -2.02", "As -2.33 -3.27 0.00", "As 0.01 -0.01 -4.02", "As 0.01 -0.01 4.02", "As 3.47 -0.01 2.02", "As 2.31 3.29 0.00", "As 1.17 -3.27 2.02", "As 1.17 -3.27 -2.02"]}}, "run_times": ["r²SCAN relaxation of the host alone in the dipole's cell, with a search for lower electronic states, in our DFT code (576 atoms): 45 s on one H200.", "a search of a defect's sites and shapes, with the learned potential PET-MAD, 2 runs (576 atoms): 161 to 237 s each on 16 vCPUs (AMD EPYC, Intel Xeon).", "r²SCAN relaxation of the defect in the dipole's cell, with a search for lower electronic states, in our DFT code, 19 runs (576 atoms): 52 to 139 s each on one H100.", "relaxations with a learned potential, and not DFT, 7 runs (576 atoms): 4 to 8 s each on one shared H100.", "r²SCAN relaxation of the host after the guest has left, in the dipole's cell, with a search for lower electronic states, in our DFT code, 4 runs (576 atoms): 53 to 61 s each on one H100.", "HSE06 single point of the defect in the dipole's cell, with a search for lower electronic states, in our DFT code, 2 runs (576 atoms): 121 to 122 s each on one H100.", "HSE06 single point of the host alone in the dipole's cell, with a search for lower electronic states, in our DFT code (576 atoms): 92 s on one H200.", "r²SCAN relaxation of carriers that the clean core traps, in the dipole's cell, with a search for lower electronic states, in our DFT code (576 atoms): 54 s on one H200.", "r²SCAN relaxation of carriers that the clean core traps, in the dipole's cell, with a search for lower electronic states, in our DFT code, 7 runs (576 atoms): 51 to 119 s each on one H100.", "dielectric-dependent r²SCAN hybrid single point of the defect in the dipole's cell, with a search for lower electronic states, in our DFT code (576 atoms): 148 s on one H100.", "dielectric-dependent r²SCAN hybrid single point of the host alone in the dipole's cell, with a search for lower electronic states, in our DFT code (576 atoms): 111 s on one H200.", "r²SCAN relaxation of the host alone in the perfect supercell, with a search for lower electronic states, in our DFT code (576 atoms): 41 s on one H100.", "r²SCAN relaxation of the defect in the perfect supercell, with a search for lower electronic states, in our DFT code, 3 runs (576 atoms): 50 to 105 s each on one H100.", "HSE06 single point of the defect in the perfect supercell, with a search for lower electronic states, in our DFT code (576 atoms): 120 s on one H100.", "HSE06 single point of the host alone in the perfect supercell, with a search for lower electronic states, in our DFT code (576 atoms): 87 s on one H200.", "dielectric-dependent r²SCAN hybrid single point of the defect in the perfect supercell, with a search for lower electronic states, in our DFT code (576 atoms): 144 s on one H100.", "dielectric-dependent r²SCAN hybrid single point of the host alone in the perfect supercell, with a search for lower electronic states, in our DFT code (576 atoms): 114 s on one H200."]}